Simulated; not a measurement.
{"formula": "Eu2IrH5", "space_group": "I4mm", "property": "effective masses", "method": {"name": "r²SCAN without spin–orbit coupling or phonons, as the bare bands' conductivity masses, averaged over each edge's carriers at 300 K", "program": "The DFT code and BoltzTraP2 26.3.1", "known_error": "We have no test on magnets or on bands as narrow as its holes', whose masses depend strongly on the functional, and whose real carriers often hop as small polarons."}, "notes": ["A carrier's mass is the harmonic mean over directions.", "The distance to the next band is the least at one k-point, among the states within 0.1 eV of the edge.", "A density-of-states mass is that of one band with both spins which would hold as many carriers.", "The moments are held in their order, which a real crystal may have lost at 300 K. Another order, even of nearly the same energy, can halve or double a heavy mass.", "Values are capped at 50 mₑ. A heavier mass is only rough, and the interpolation's noise can make it far too light.", "r²SCAN puts europium's filled 4f states too high, so the holes here may be theirs where a real crystal's aren't.", "Coordinates of k are in the reciprocal axes of the conventional cell.", "The remaining notes are on the crystal's structure and ground state.", "r²SCAN can make the volume of a compound of divalent Eu 5% too small.", "r²SCAN puts europium's filled 4f states too high, so the real gap may be much wider than r²SCAN's.", "With spin–orbit coupling a gap in r²SCAN is usually too narrow, so it needn't be nearer the real one than the gap without.", "r²SCAN can choose the wrong magnetic order, or give one to a crystal that really has none."], "caution": "Some of these results are doubtful; see the notes after them.", "structure": {"cell": {"a": 5.226, "c": 7.703}, "sites": [["Eu", "4b", 0, 0.5, 0], ["Ir", "2a", 0, 0, 0.2451], ["H", "2a", 0, 0, 0.0133], ["H", "8c", 0.2277, 0.2277, 0.2544]], "relaxed_in": "r²SCAN", "starting_structure": "a calculated one, made by putting other elements into a structure from the Materials Project or the Crystallography Open Database and relaxing it with the learned potential PET-OMat"}, "values": {"electron_mass_mₑ": 1.0, "electron_masses_by_direction_mₑ": {"in the ab plane": 1.1, "along c": 0.89}, "electron_density_of_states_mass_mₑ": 0.75, "effective_density_of_conduction_states_at_300_K_per_cm3": 1.6e+19, "conduction_bottom_at": "zone-boundary point k = (0, 0, 1)", "distance_to_the_next_conduction_band_of_its_spin_eV": 0.37, "distance_to_the_conduction_bottom_of_the_other_spin_eV": 0.14, "hole_mass_mₑ": 43, "hole_masses_by_direction_mₑ": {"in the ab plane": 34, "along c": "over 50"}, "hole_density_of_states_mass_mₑ": 33, "effective_density_of_valence_states_at_300_K_per_cm3": 4.8e+21, "valence_top_at": "near k = (0.37, 0.37, 0)", "distance_to_the_next_valence_band_of_its_spin_eV": 0.0, "distance_to_the_valence_top_of_the_other_spin_eV": 0.54}, "ground_state": {"method": "r²SCAN", "program": "dft", "energy_above_hull_meV_per_atom": 0, "magnetic_order": "ferromagnetic"}, "notes_on_the_results": {"notes": ["Spin–orbit coupling, which is left out, takes much of r²SCAN's gap, so the real masses may be far from these, and even several times lighter.", "Holes, whose edge lies at a point near k = (0.37, 0.37, 0): 34.2 mₑ in the ab plane and 83 along c, with a harmonic mean of 42.5. Their density-of-states mass, that of one band with both spins which would hold as many carriers as all their valleys do, is 33.2 mₑ. At the edge's own wavevector, the next band of its spin lies 0.04 eV lower. Among the states within 0.1 eV of the edge, that vertical distance falls to zero. The other spin's edge lies about 0.54 eV lower.", "HSE06 puts the valence top at zone-boundary point k = (0.5, 0.5, 0), so the holes' masses may differ from these.", "The gap of these bands, 0.15 eV, is well under HSE06's, 0.89, so their edges may be other states than the real ones, or have other shapes.", "A check of the slopes at some points suggests that the interpolation makes the holes about 8% too heavy."]}, "run_times": {"this_property": ["r²SCAN single point with band energies, 2 runs (8 atoms, 400 k-points, spin-polarised): 10 s (bands at 1 k-point) and 17 s (bands at 59 k-points) on 4 vCPUs (AMD EPYC).", "r²SCAN single point with band energies, 4 runs (8 atoms, 400 k-points, spin-polarised): from 12 s (bands at 197 k-points) to 15 s (bands at 320 k-points) on 16 vCPUs (AMD EPYC), summing to 54 s.", "BoltzTraP2, band interpolation and Boltzmann transport (8 atoms, 17 bands, 478 irreducible k-points): 14 s on 4 vCPUs (Intel Xeon).", "Together these used 17 vCPU-minutes."]}}